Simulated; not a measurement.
{"formula": "V5O9", "space_group": "P1", "property": "electric field gradients and quadrupole couplings", "method": {"name": "r²SCAN+U (U = 1 eV on V)", "program": "dft", "known_error": "In our tests on 74 crystals, none a known magnet or with a U, 83 quadrupole couplings lay typically 10% from the measured ones, but small ones can be far off, and in four salts with nearly degenerate d orbitals Fe's Mössbauer splittings were mostly 1.6 to 3 times too large."}, "notes": ["The gradients are for atoms at rest. Vzz is the tensor's principal value of largest size. A coupling is the size of eQVzz/h, for the isotope's tabulated quadrupole moment Q (Stone, IAEA, INDC(NDS)-0833, 2021). A site's number counts its element's sites in the structure's order.", "The gradients are those of the magnetic state, whose order, uneven filling of the orbitals or slight distortion can give a site a gradient or an asymmetry that the structure's symmetry forbids. Where it makes a site's atoms differ, the largest is given. An NQR line leaves out the hyperfine field of that order, which would split it.", "The remaining notes are on the crystal's structure and ground state.", "In our tests on oxides, the gap in r²SCAN with a U missed measured ones by 0.5 eV on average, and was about as often too wide as too narrow.", "r²SCAN+U can choose the wrong magnetic order, or give one to a crystal that really has none."], "caution": "Some of these results are doubtful; see the notes after them.", "values": {"sites": {"V1": {"Vzz_1e21_V_per_m2": 3.9, "asymmetry": 0.47, "Vzz_axis": "towards a neighbouring O", "isotope": "51V", "quadrupole_coupling_size_MHz": 4.9, "highest_NQR_line_MHz": 1.03}, "V2": {"Vzz_1e21_V_per_m2": 5.54, "asymmetry": 0.36, "Vzz_axis": "towards a neighbouring O", "isotope": "51V", "quadrupole_coupling_size_MHz": 6.97, "highest_NQR_line_MHz": 1.47}, "V3": {"Vzz_1e21_V_per_m2": -5.98, "asymmetry": 0.51, "Vzz_axis": "towards a neighbouring O", "isotope": "51V", "quadrupole_coupling_size_MHz": 7.52, "highest_NQR_line_MHz": 1.57}, "V4": {"Vzz_1e21_V_per_m2": 10.2, "asymmetry": 0.27, "Vzz_axis": "towards a neighbouring O", "isotope": "51V", "quadrupole_coupling_size_MHz": 12.8, "highest_NQR_line_MHz": 2.72}, "V5": {"Vzz_1e21_V_per_m2": 6.55, "asymmetry": 0.33, "Vzz_axis": "towards a neighbouring O", "isotope": "51V", "quadrupole_coupling_size_MHz": 8.24, "highest_NQR_line_MHz": 1.75}, "V6": {"Vzz_1e21_V_per_m2": -6.67, "asymmetry": 0.47, "Vzz_axis": "towards a neighbouring O", "isotope": "51V", "quadrupole_coupling_size_MHz": 8.39, "highest_NQR_line_MHz": 1.76}, "V7": {"Vzz_1e21_V_per_m2": 7.92, "asymmetry": 0.18, "Vzz_axis": "towards a neighbouring O", "isotope": "51V", "quadrupole_coupling_size_MHz": 9.96, "highest_NQR_line_MHz": 2.13}, "V8": {"Vzz_1e21_V_per_m2": -6.71, "asymmetry": 0.17, "Vzz_axis": "at 63° to its shortest bond (to O)", "isotope": "51V", "quadrupole_coupling_size_MHz": 8.44, "highest_NQR_line_MHz": 1.8}, "V9": {"Vzz_1e21_V_per_m2": 8.53, "asymmetry": 0.03, "Vzz_axis": "towards a neighbouring O", "isotope": "51V", "quadrupole_coupling_size_MHz": 10.7, "highest_NQR_line_MHz": 2.3}, "V10": {"Vzz_1e21_V_per_m2": -5.68, "asymmetry": 0.12, "Vzz_axis": "at 82° to its shortest bond (to O)", "isotope": "51V", "quadrupole_coupling_size_MHz": 7.15, "highest_NQR_line_MHz": 1.53}, "O1": {"Vzz_1e21_V_per_m2": -3.55, "asymmetry": 0.76, "isotope": "17O", "quadrupole_coupling_size_MHz": 2.2, "highest_NQR_line_MHz": 0.604}, "O2": {"Vzz_1e21_V_per_m2": -2.15, "asymmetry": 0.48, "isotope": "17O", "quadrupole_coupling_size_MHz": 1.33, "highest_NQR_line_MHz": 0.383}, "O3": {"Vzz_1e21_V_per_m2": -1.66, "asymmetry": 0.99, "isotope": "17O", "quadrupole_coupling_size_MHz": 1.03, "highest_NQR_line_MHz": 0.273}, "O4": {"Vzz_1e21_V_per_m2": -2.55, "asymmetry": 0.37, "isotope": "17O", "quadrupole_coupling_size_MHz": 1.58, "highest_NQR_line_MHz": 0.461}, "O5": {"Vzz_1e21_V_per_m2": -1.94, "asymmetry": 0.21, "isotope": "17O", "quadrupole_coupling_size_MHz": 1.2, "highest_NQR_line_MHz": 0.357}, "O6": {"Vzz_1e21_V_per_m2": -2.2, "asymmetry": 0.29, "isotope": "17O", "quadrupole_coupling_size_MHz": 1.36, "highest_NQR_line_MHz": 0.402}, "O7": {"Vzz_1e21_V_per_m2": -1.2, "asymmetry": 0.74, "isotope": "17O", "quadrupole_coupling_size_MHz": 0.746, "highest_NQR_line_MHz": 0.206}, "O8": {"Vzz_1e21_V_per_m2": -1.81, "asymmetry": 0.79, "isotope": "17O", "quadrupole_coupling_size_MHz": 1.12, "highest_NQR_line_MHz": 0.306}, "O9": {"Vzz_1e21_V_per_m2": -2.23, "asymmetry": 0.69, "isotope": "17O", "quadrupole_coupling_size_MHz": 1.38, "highest_NQR_line_MHz": 0.384}, "O10": {"Vzz_1e21_V_per_m2": -3.86, "asymmetry": 0.68, "isotope": "17O", "quadrupole_coupling_size_MHz": 2.39, "highest_NQR_line_MHz": 0.666}, "O11": {"Vzz_1e21_V_per_m2": 2.87, "asymmetry": 0.93, "isotope": "17O", "quadrupole_coupling_size_MHz": 1.77, "highest_NQR_line_MHz": 0.475}, "O12": {"Vzz_1e21_V_per_m2": -1.49, "asymmetry": 0.9, "isotope": "17O", "quadrupole_coupling_size_MHz": 0.925, "highest_NQR_line_MHz": 0.249}, "O13": {"Vzz_1e21_V_per_m2": -3.49, "asymmetry": 0.43, "isotope": "17O", "quadrupole_coupling_size_MHz": 2.16, "highest_NQR_line_MHz": 0.626}, "O14": {"Vzz_1e21_V_per_m2": 3.24, "asymmetry": 0.93, "isotope": "17O", "quadrupole_coupling_size_MHz": 2.0, "highest_NQR_line_MHz": 0.536}, "O15": {"Vzz_1e21_V_per_m2": -3.18, "asymmetry": 0.87, "isotope": "17O", "quadrupole_coupling_size_MHz": 1.97, "highest_NQR_line_MHz": 0.531}, "O16": {"Vzz_1e21_V_per_m2": -2.67, "asymmetry": 0.96, "isotope": "17O", "quadrupole_coupling_size_MHz": 1.65, "highest_NQR_line_MHz": 0.44}, "O17": {"Vzz_1e21_V_per_m2": 1.36, "asymmetry": 0.87, "isotope": "17O", "quadrupole_coupling_size_MHz": 0.842, "highest_NQR_line_MHz": 0.228}, "O18": {"Vzz_1e21_V_per_m2": 3.65, "asymmetry": 0.81, "isotope": "17O", "quadrupole_coupling_size_MHz": 2.26, "highest_NQR_line_MHz": 0.617}}}, "structure": {"cell": {"a": 5.526, "b": 6.953, "c": 8.396, "alpha": 70.44, "beta": 74.4, "gamma": 71.83}, "sites": [["V", "1a", 0, 0, 0], ["V", "1a", 0.0072, 0.4935, 0.0093], ["V", "1a", 0.2795, 0.1852, 0.5772], ["V", "1a", 0.2785, 0.6793, 0.5817], ["V", "1a", 0.5436, 0.8615, 0.161], ["V", "1a", 0.5555, 0.3557, 0.1603], ["V", "1a", 0.6389, 0.3403, 0.7796], ["V", "1a", 0.6372, 0.8236, 0.7958], ["V", "1a", 0.9133, 0.0202, 0.3887], ["V", "1a", 0.9241, 0.5321, 0.3704], ["O", "1a", -0.0056, 0.6831, 0.7843], ["O", "1a", 0.0219, 0.7202, 0.4483], ["O", "1a", 0.1831, 0.9818, 0.5077], ["O", "1a", 0.2153, 0.9748, 0.1641], ["O", "1a", 0.2507, 0.9916, 0.8274], ["O", "1a", 0.2896, 0.3678, 0.3512], ["O", "1a", 0.3301, 0.3797, 1.0036], ["O", "1a", 0.3651, 0.3745, 0.6667], ["O", "1a", 0.5252, 0.6401, 0.7231], ["O", "1a", 0.5525, 0.674, 0.3842], ["O", "1a", 0.5891, 0.6455, 0.047], ["O", "1a", 0.6513, 0.029, 0.5602], ["O", "1a", 0.6863, 0.0276, 0.9107], ["O", "1a", 0.6978, 0.0438, 0.2175], ["O", "1a", 0.8574, 0.3096, 0.9497], ["O", "1a", 0.8726, 0.3309, 0.2594], ["O", "1a", 0.8977, 0.3305, 0.6093], ["O", "1a", 0.9623, 0.7158, 0.1194]], "relaxed_in": "r²SCAN+U (U = 1 eV on V)", "starting_structure": "a calculated one from the Materials Project"}, "ground_state": {"method": "r²SCAN+U", "program": "dft", "energy_above_hull_meV_per_atom": 0, "magnetic_order": "ferromagnetic"}, "notes_on_the_results": {"notes": ["By Löwdin's projections, V4's d orbitals hold 3.14 electrons, and dxy + dx²−y² − (dxz + dyz)/2 − dz² is +0.55, with z along the axis of Vzz; V7's d orbitals hold 3.20 electrons, and dxy + dx²−y² − (dxz + dyz)/2 − dz² is +0.48, with z along the axis of Vzz; V9's d orbitals hold 3.19 electrons, and dxy + dx²−y² − (dxz + dyz)/2 − dz² is +0.51, with z along the axis of Vzz. These counts move charge from anions to cations, so they compare only between sites with like neighbours, and to about 0.03 electron. A positive imbalance makes Vzz more positive, but uneven p orbitals, which aren't counted, often outweigh it.", "Where the asymmetry is near 1, Vzz's sign and axis say little.", "The remaining notes are on the crystal's structure and ground state.", "The electrons with a U may settle in several states, and this is the lowest that a search found in this cell."]}, "run_times": {"this_property": ["r²SCAN+U single point with electric field gradients (28 atoms, 168 k-points, spin-polarised): 2.6 min on 16 vCPUs (AMD EPYC).", "r²SCAN+U single point (28 atoms, 168 k-points, spin-polarised): 3.1 min on 16 vCPUs (AMD EPYC).", "Together these used 90 vCPU-minutes."]}}